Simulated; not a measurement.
{"formula": "SrYBO4", "space_group": "P2_1/m", "property": "electric field gradients and quadrupole couplings", "method": {"name": "r²SCAN", "program": "dft", "known_error": "In our tests on 74 crystals, 83 quadrupole couplings of various elements lay typically 10% from the measured ones, and within 25% four times in five, though small ones can be far off."}, "notes": ["The gradients are for atoms at rest. Vzz is the tensor's principal value of largest size. A coupling is the size of eQVzz/h, for the isotope's tabulated quadrupole moment Q (Stone, IAEA, INDC(NDS)-0833, 2021). A site's number counts its element's sites in the structure's order.", "The remaining notes are on the crystal's structure and ground state.", "The gap in r²SCAN is typically 20 to 30% too narrow, by our tests."], "caution": "Some of these results are doubtful; see the notes after them.", "structure": {"cell": {"a": 5.016, "b": 5.213, "c": 6.773, "beta": 108.11}, "sites": [["Sr", "2e", 0.2023, 0.25, 0.4256], ["Y", "2e", 0.2826, 0.25, 0.961], ["B", "2e", 0.714, 0.25, 0.8051], ["O", "2e", 0.8728, 0.25, 0.0358], ["O", "2e", 0.9048, 0.25, 0.6759], ["O", "4f", 0.4723, 0.5226, 0.2348]], "relaxed_in": "r²SCAN", "starting_structure": "a calculated one from the Alexandria database"}, "values": {"sites": {"Sr": {"Vzz_1e21_V_per_m2": 4.39, "asymmetry": 0.76, "isotope": "87Sr", "quadrupole_coupling_size_MHz": 32.4, "highest_NQR_line_MHz": 5.13}, "Y": {"Vzz_1e21_V_per_m2": 7.87, "asymmetry": 0.88}, "B": {"Vzz_1e21_V_per_m2": 0.21, "asymmetry": 0.07, "Vzz_axis": "towards a neighbouring O", "isotope": "11B", "quadrupole_coupling_size_MHz": 0.21, "highest_NQR_line_MHz": 0.105}, "O1": {"Vzz_1e21_V_per_m2": 5.16, "asymmetry": 0.02, "isotope": "17O", "quadrupole_coupling_size_MHz": 3.19, "highest_NQR_line_MHz": 0.957}, "O2": {"Vzz_1e21_V_per_m2": 5.91, "asymmetry": 0.13, "isotope": "17O", "quadrupole_coupling_size_MHz": 3.66, "highest_NQR_line_MHz": 1.09}, "O3": {"Vzz_1e21_V_per_m2": 4.12, "asymmetry": 0.19, "isotope": "17O", "quadrupole_coupling_size_MHz": 2.55, "highest_NQR_line_MHz": 0.76}}}, "ground_state": {"method": "r²SCAN", "program": "dft", "energy_above_hull_meV_per_atom": 62, "magnetic_order": "none"}, "notes_on_the_results": {"notes": ["By Löwdin's projections, B's p orbital along the axis of Vzz holds 0.61 electrons, and the two across it 0.63 each on average. These counts move charge from anions to cations, so they compare only between sites with like neighbours, and to about 0.03 electron. In our tests an imbalance of under 0.2 electron followed the gradient poorly.", "Where the asymmetry is near 1, Vzz's sign and axis say little.", "The remaining notes are on the crystal's structure and ground state.", "The crystal lies 62 meV per atom above another structure of this formula, one built by analogy with a form of CaYBO₄, in space group Pnma."]}, "run_times": {"this_property": ["r²SCAN single point with electric field gradients (14 atoms, 240 k-points): 21 s on 4 vCPUs (Intel Xeon).", "r²SCAN single point (14 atoms, 240 k-points): 50 s on 4 vCPUs (Intel Xeon).", "Together these used 4.7 vCPU-minutes."]}}